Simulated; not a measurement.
{"formula": "Y2ZnSe4", "space_group": "Fd-3m", "property": "pair of antisites", "of": {"defect": "Y and Zn on each other's sites", "charge": 0}, "method": {"name": "r²SCAN+rVV10 supercell, relaxed in a fixed cell", "program": "dft", "known_error": "It wasn't checked against measurement; in our tests larger cells changed it by up to 0.52 eV, and may change it by more where the two atoms aren't neighbours or leave their sites."}, "notes": ["Two nearby atoms of unlike elements, from among Y and Zn, were exchanged in a supercell of 70 atoms that repeats every 11.4 Å, and all atoms were relaxed in the fixed cell.", "Only the neutral defect was calculated, though in a crystal with a gap a charged one may cost less.", "The remaining notes are on the crystal's structure and ground state.", "A real form can lie above another if it is made at high pressure or temperature. DFT can also misrank two forms, as r²SCAN puts rutile above anatase, and hcp Co above bcc."], "caution": "The crystal's structure or ground state is in some doubt; see the notes after the results.", "structure": {"origin_choice": 2, "cell": {"a": 11.412}, "sites": [["Y", "16c", 0, 0, 0], ["Zn", "8b", 0.375, 0.375, 0.375], ["Se", "32e", 0.2492, 0.2492, 0.2492]], "relaxed_in": "r²SCAN+rVV10", "starting_structure": "a calculated one from the Materials Project"}, "values": {"energy_to_exchange_two_nearby_atoms_eV": 1.5}, "ground_state": {"method": "r²SCAN+rVV10", "program": "dft", "energy_above_hull_meV_per_atom": 47, "magnetic_order": "none"}, "notes_on_the_results": {"notes": ["The pair is Y–Zn (4.73 Å), whose exchange takes 1.50 eV.", "The mean distance to the atoms that were nearest to each site goes from 2.84 to 2.82 Å with Zn on Y's site (6 Se, which end at 2.43 to 3.46 Å) and from 2.49 to 2.70 Å with Y on Zn's site (4 Se). Those atoms are each site's nearest before the swap, and needn't be so afterwards. The distances that shorten by 0.4 Å or more, to under 3.6 Å, are 1 Se–Zn from 2.84 to 2.43 Å and 1 Y–Zn from 4.03 to 3.56 Å. One Zn atom moves by 0.8 Å.", "The crystal's gap in r²SCAN+rVV10 is 0.62 eV, and the swap leaves no level deep in it, and no free electrons or holes.", "A learned potential (PET-OMat) gave DFT its first guess, and found no other low minimum by pushing the atoms around this pair, leaving aside any in which it goes back.", "The remaining notes are on the crystal's structure and ground state.", "Another structure of this formula, one built by analogy with a form of Y₂ZnS₄, in space group Pnma, lies 24 meV per atom below the crystal.", "At its size, the gap in r²SCAN+rVV10 is typically 20 to 40% too narrow, by our tests, and can be under half the real one."]}, "run_times": {"this_property": ["The learned potential PET-OMat, relaxations of a supercell with an antisite pair (70 atoms, 1 defect position): 32 s on 16 vCPUs (AMD EPYC).", "r²SCAN+rVV10 relaxation in a fixed cell, 2 runs (70 atoms, 2×2×2 k-mesh): 73 s (5 steps) and 2.8 min (11 steps) on 16 vCPUs (AMD EPYC).", "r²SCAN+rVV10 single point, 3 runs (70 atoms): from 89 s to 2.3 min (both of those: 2×2×2 k-mesh, spin-polarised) on 16 vCPUs (AMD EPYC), summing to 5.9 min.", "r²SCAN+rVV10 single point, 2 runs (14 atoms): 12 s (40 k-points) and 20 s (120 k-points) on 4 vCPUs (AMD EPYC).", "Together these used 2.8 vCPU-hours.", "Its runs, timed or not, include those on the perfect crystal."]}}